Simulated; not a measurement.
{"material": "amorphous Ca₀.₆Hf₀.₄O₁.₄ on monolayer MoTe₂", "family": "amorphous insulators on monolayer channels", "design": {"channel": "MoTe2", "host": "Ca", "guest": "Hf", "share": 0.4, "nitrogen": 0}, "what": "one periodic stack of amorphous Ca₀.₆Hf₀.₄O₁.₄ and monolayer MoTe₂, with two interfaces", "formula": "Ca36Hf24Mo12H8O88Te24", "method": "A stack is periodic, with one perfect trigonal prismatic sheet of 12 formula units between the two faces of a film of the insulator. The film was melted and quenched alone by the learned potential PET-MAD, with every mass set to 25 u, and four hydrogens on each face, which extra anions balance (two H₂O in an oxide). Restraints kept it within 21 Å, the anions apart, and each hydrogen on an anion near its face. That potential, with D3's dispersion, laid the sheet on the film and set the stack's height. Then r²SCAN+rVV10 relaxed its atoms for up to about eight steps at Γ, and r²SCAN at one other k-point lined up the sheet and the film's middle by the potentials at their atoms. The insulator's edges are medians over 6 cells of the glass alone, which PET-MAD quenched and r²SCAN relaxed. They are from PBE0 with 1/ε∞ of exact exchange, in one snapshot of PET-MAD's zero-point and 300 K vibrations. The sheet is cut from the 2H crystal, as r²SCAN+rVV10 relaxes that. Its edges are the free sheet's in HSE06, each moved as spin–orbit coupling moves r²SCAN's. The code is our DFT code, but for the crystal, the spin–orbit shifts and the glass's ε∞, which are VASP's.", "check_against_measurements": {"summary": "This method failed its check, against 20 barriers for holes by photoemission on MoS₂ and WS₂ of one or more layers. A change of insulator was 1.31 eV off (root mean square), where 0.5 was allowed and predicting no change gives 1.28. The values were 1.0 eV off, and the worst, one each of TiO₂ and ZnO, 2.5 eV. Three changes of channel on silica were 0.95 eV off, against 0.57. Six conduction edges by internal photoemission were from 0.4 eV too low to 1.4 eV too high. These figures are from before hydrogen was tethered to the anions in the melt. The channel's gap, which the barrier for electrons subtracts, is unchecked, as are the density, the permittivity and the bonds.", "properties": {}}, "caveats": ["The barriers rest on the dipoles of the film's faces, which the potential and the assumed amount of hydrogen set, and the standard errors leave that out. The potential feels no long-range field, and nothing keeps a film unpolarised. So a stack's barriers are for the film's middle, between faces whose own can differ by 2 eV. An insulator that is grown on a sheet may meet it quite differently, and its screening of the sheet's gap isn't included.", "A stack has a gap if r²SCAN gives it over 0.3 eV at its one k-point. The others are averaged in, and the mean is unsound if they are the majority.", "By our own rule, a cell is partly crystallised if its cations' strongest Bragg peak is over half a perfect crystal's. Glassy ones have 0.15 to 0.4 of it, and some lie between.", "The hybrid's gaps of these glasses can miss those of real films by about 2 eV either way. Silica's is 9.9 eV against a measured 8.9 (Afanas'ev and Stesmans, 2000).", "The quick quench leaves defects in some films, such as molecules of water, or silicon with under four anions."], "this_stack": {"electron_barrier_ev": 2.945, "hole_barrier_ev": 1.637, "r2scan_gap_at_one_k_point_ev": 1.473}, "mean_of_all_stacks": {"electron_barrier_ev": 2.956, "hole_barrier_ev": 1.628, "percent_with_a_gap": 100.0}, "partly_crystallised": false, "strongest_bragg_peak_of_the_cations": 0.365, "closest_pair_across_without_hydrogen": {"atoms": "Te–O", "angstrom": 2.74}, "hydrogens_on_no_anion": 0, "oxygens_with_two_or_more_hydrogens": 0, "quench_ps": 15.3, "structure_from_learned_potential": {"lattice_angstrom": [[12.271, 0.0, 0.0], [-6.135, 10.627, 0.0], [0.0, 0.0, 25.493]], "sites_fractional": [["Mo", 0.1978, 0.6962, 0.0604], ["Te", 0.8676, 0.3643, 0.9895], ["Te", 0.8704, 0.3688, 0.1276], ["Mo", 0.3631, 0.0273, 0.0611], ["Te", 0.0335, 0.6989, 0.9892], ["Te", 0.0311, 0.696, 0.1311], ["Mo", 0.2012, 0.1967, 0.06], ["Te", 0.8666, 0.8632, 0.99], ["Te", 0.8658, 0.8636, 0.1308], ["Mo", 0.3665, 0.5299, 0.0598], ["Te", 0.0346, 0.1964, 0.9888], ["Te", 0.0344, 0.198, 0.1284], ["Mo", 0.5314, 0.8618, 0.0597], ["Te", 0.2013, 0.5325, 0.9897], ["Te", 0.1995, 0.5294, 0.1304], ["Mo", 0.532, 0.3638, 0.0599], ["Te", 0.1994, 0.0289, 0.9901], ["Te", 0.1991, 0.03, 0.1318], ["Mo", 0.699, 0.6969, 0.0602], ["Te", 0.3656, 0.363, 0.9887], ["Te", 0.3668, 0.3639, 0.1305], ["Mo", 0.8663, 0.0304, 0.0597], ["Te", 0.5319, 0.6957, 0.9892], ["Te", 0.5321, 0.6957, 0.1302], ["Mo", 0.7003, 0.1969, 0.0595], ["Te", 0.3642, 0.862, 0.9898], ["Te", 0.3647, 0.8613, 0.1305], ["Mo", 0.8669, 0.5332, 0.0591], ["Te", 0.5283, 0.1924, 0.9913], ["Te", 0.5329, 0.1972, 0.1301], ["Mo", 0.0334, 0.8638, 0.0608], ["Te", 0.6981, 0.5303, 0.9892], ["Te", 0.6996, 0.53, 0.1302], ["Mo", 0.0356, 0.3648, 0.0589], ["Te", 0.6989, 0.029, 0.9892], ["Te", 0.6986, 0.0287, 0.1296], ["O", 0.4719, 0.8712, 0.7408], ["Hf", 0.0765, 0.5496, 0.5133], ["Ca", 0.7115, 0.1539, 0.8575], ["O", 0.4498, 0.9714, 0.6214], ["O", 0.2534, 0.2855, 0.5753], ["Hf", 0.0476, 0.2614, 0.8201], ["Ca", 0.8356, 0.5289, 0.8551], ["Ca", 0.0174, 0.1858, 0.6968], ["Ca", 0.5727, 0.1794, 0.6312], ["O", 0.8791, 0.7104, 0.7977], ["O", 0.4108, 0.0881, 0.4053], ["O", 0.4367, 0.8224, 0.2622], ["Ca", 0.3882, 0.4759, 0.8325], ["O", 0.6381, 0.5342, 0.736], ["O", 0.8474, 0.4725, 0.3618], ["O", 0.6342, 0.2966, 0.7061], ["O", 0.6278, 0.535, 0.5248], ["Ca", 0.3852, 0.9774, 0.7798], ["O", 0.047, 0.6215, 0.8563], ["O", 0.0489, 0.1306, 0.5067], ["O", 0.1421, 0.2193, 0.4054], ["O", 0.2255, 0.3606, 0.3128], ["O", 0.3314, 0.8375, 0.373], ["O", 0.5187, 0.6579, 0.7825], ["Ca", 0.2097, 0.9706, 0.6627], ["O", 0.2192, 0.7167, 0.48], ["Ca", 0.2817, 0.5018, 0.6067], ["Hf", 0.8541, 0.4082, 0.4357], ["O", 0.2937, 0.7753, 0.8182], ["O", 0.724, 0.6889, 0.6505], ["Hf", 0.3295, 0.2928, 0.6723], ["Ca", 0.787, 0.9362, 0.8606], ["O", 0.1725, 0.9975, 0.4654], ["O", 0.051, 0.4922, 0.4309], ["O", 0.4643, 0.1832, 0.8171], ["Ca", 0.6472, 0.5651, 0.3245], ["O", 0.1913, 0.482, 0.5241], ["O", 0.8827, 0.4599, 0.6694], ["O", 0.0698, 0.4058, 0.8773], ["Hf", 0.6984, 0.6668, 0.7971], ["O", 0.4445, 0.4595, 0.6383], ["Ca", 0.9569, 0.9093, 0.7483], ["Ca", 0.2291, 0.3214, 0.4864], ["Ca", 0.1018, 0.4185, 0.3521], ["O", 0.9081, 0.847, 0.4636], ["Ca", 0.6249, 0.0175, 0.2729], ["O", 0.0597, 0.1075, 0.2645], ["O", 0.7007, 0.7266, 0.8753], ["Ca", 0.5412, 0.6306, 0.6893], ["O", 0.7734, 0.4112, 0.7848], ["O", 0.7004, 0.4133, 0.4627], ["Ca", 0.5497, 0.9278, 0.5493], ["O", 0.9204, 0.2927, 0.3156], ["O", 0.3947, 0.7336, 0.5832], ["Ca", 0.8743, 0.6897, 0.4108], ["Ca", 0.0823, 0.7443, 0.7845], ["O", 0.7647, 0.8558, 0.78], ["O", 0.0667, 0.7497, 0.3806], ["Ca", 0.0352, 0.8101, 0.5144], ["O", 0.5126, 0.4044, 0.3757], ["Hf", 0.5542, 0.4603, 0.4506], ["Ca", 0.7973, 0.1171, 0.3652], ["Hf", 0.0537, 0.6333, 0.6562], ["O", 0.7965, 0.0083, 0.2882], ["Hf", 0.0968, 0.1222, 0.5839], ["O", 0.6547, 0.1814, 0.3293], ["Hf", 0.7872, 0.02, 0.6231], ["O", 0.974, 0.1754, 0.6057], ["O", 0.9337, 0.6003, 0.4777], ["O", 0.3747, 0.646, 0.8733], ["O", 0.3087, 0.6161, 0.3888], ["Hf", 0.355, 0.0984, 0.4738], ["Hf", 0.4629, 0.7736, 0.8132], ["O", 0.8539, 0.0226, 0.4256], ["Ca", 0.9042, 0.3276, 0.609], ["Ca", 0.9353, 0.1815, 0.2478], ["Ca", 0.6812, 0.8245, 0.4042], ["Ca", 0.7263, 0.5053, 0.6642], ["O", 0.3016, 0.1395, 0.3146], ["O", 0.8161, 0.9072, 0.5734], ["O", 0.5699, 0.8306, 0.4749], ["O", 0.6165, 0.8874, 0.6531], ["O", 0.1975, 0.9585, 0.7586], ["Ca", 0.28, 0.8287, 0.5645], ["O", 0.2362, 0.7906, 0.6556], ["Ca", 0.4988, 0.9694, 0.425], ["O", 0.8019, 0.2314, 0.4353], ["O", 0.0373, 0.115, 0.7771], ["Ca", 0.4772, 0.3597, 0.571], ["O", 0.4008, 0.1979, 0.6338], ["Hf", 0.1927, 0.5956, 0.8534], ["O", 0.6821, 0.3816, 0.5883], ["O", 0.7322, 0.0983, 0.5667], ["Ca", 0.4981, 0.2322, 0.3398], ["Ca", 0.3778, 0.6496, 0.4843], ["Ca", 0.2409, 0.1528, 0.7946], ["O", 0.0927, 0.8249, 0.2734], ["O", 0.8931, 0.1495, 0.8601], ["O", 0.0801, 0.9455, 0.5863], ["O", 0.7046, 0.3241, 0.8869], ["O", 0.3461, 0.629, 0.6876], ["O", 0.6002, 0.9295, 0.8422], ["O", 0.8897, 0.9625, 0.6732], ["O", 0.9933, 0.3303, 0.7527], ["O", 0.3989, 0.3053, 0.7453], ["Hf", 0.0205, 0.0293, 0.4362], ["O", 0.6003, 0.4851, 0.8337], ["O", 0.4091, 0.492, 0.4588], ["O", 0.8018, 0.1684, 0.675], ["Hf", 0.4299, 0.7551, 0.3359], ["O", 0.0998, 0.6126, 0.7303], ["O", 0.0514, 0.9929, 0.3612], ["Ca", 0.8655, 0.1451, 0.4982], ["Ca", 0.9234, 0.9129, 0.2898], ["O", 0.525, 0.6629, 0.333], ["O", 0.2102, 0.3636, 0.6914], ["O", 0.1028, 0.4912, 0.6416], ["O", 0.8514, 0.7015, 0.3203], ["O", 0.2143, 0.2884, 0.8435], ["Hf", 0.4182, 0.8147, 0.6612], ["Hf", 0.1736, 0.4983, 0.7181], ["Hf", 0.8067, 0.3093, 0.7321], ["O", 0.1577, 0.1284, 0.6639], ["O", 0.9897, 0.7623, 0.6722], ["O", 0.0774, 0.6592, 0.5731], ["Ca", 0.6899, 0.981, 0.7398], ["O", 0.7091, 0.1554, 0.7736], ["O", 0.6382, 0.3862, 0.2797], ["O", 0.8572, 0.6886, 0.5636], ["O", 0.8999, 0.5082, 0.256], ["Hf", 0.9839, 0.6468, 0.3062], ["O", 0.1195, 0.6023, 0.3261], ["O", 0.4209, 0.997, 0.5072], ["O", 0.6727, 0.6372, 0.4222], ["Ca", 0.2184, 0.9493, 0.3543], ["O", 0.7567, 0.2159, 0.2325], ["Hf", 0.5851, 0.3666, 0.7723], ["Hf", 0.8834, 0.815, 0.6246], ["O", 0.4207, 0.2798, 0.488], ["O", 0.5801, 0.9101, 0.3591], ["Hf", 0.7792, 0.5091, 0.5335], ["Hf", 0.7943, 0.3456, 0.2974], ["Hf", 0.1772, 0.6806, 0.4001], ["O", 0.8967, 0.401, 0.5248], ["Ca", 0.375, 0.4763, 0.3691], ["Ca", 0.7248, 0.7515, 0.514], ["O", 0.2201, 0.5037, 0.7955], ["Hf", 0.17, 0.1799, 0.3255], ["H", 0.6344, 0.3939, 0.2423], ["H", 0.1361, 0.846, 0.2404], ["H", 0.7347, 0.2368, 0.1994], ["H", 0.3823, 0.7858, 0.2325], ["H", 0.6545, 0.3294, 0.9145], ["H", 0.0008, 0.3834, 0.9009], ["H", 0.4998, 0.2043, 0.852], ["H", 0.6576, 0.6622, 0.9011]]}, "structure_after_r2scan": {"lattice_angstrom": [[12.271, 0.0, 0.0], [-6.135, 10.627, 0.0], [0.0, 0.0, 25.493]], "sites_fractional": [["Mo", 0.2047, 0.7297, 0.0584], ["Te", 0.8755, 0.396, 0.9885], ["Te", 0.876, 0.3996, 0.127], ["Mo", 0.3699, 0.0609, 0.0597], ["Te", 0.0402, 0.7317, 0.9871], ["Te", 0.0389, 0.7299, 0.1292], ["Mo", 0.2076, 0.2287, 0.0583], ["Te", 0.8736, 0.8965, 0.9876], ["Te", 0.8719, 0.8956, 0.1288], ["Mo", 0.3734, 0.5633, 0.0574], ["Te", 0.0407, 0.2283, 0.9873], ["Te", 0.0402, 0.2295, 0.1272], ["Mo", 0.5362, 0.8924, 0.0573], ["Te", 0.2066, 0.5653, 0.9877], ["Te", 0.2077, 0.5636, 0.1288], ["Mo", 0.539, 0.3957, 0.0578], ["Te", 0.207, 0.0627, 0.9876], ["Te", 0.205, 0.0626, 0.1305], ["Mo", 0.7055, 0.7294, 0.0578], ["Te", 0.3725, 0.3957, 0.9868], ["Te", 0.3735, 0.397, 0.1286], ["Mo", 0.8724, 0.0618, 0.0576], ["Te", 0.5386, 0.7288, 0.9866], ["Te", 0.5388, 0.728, 0.1286], ["Mo", 0.7056, 0.2293, 0.0577], ["Te", 0.3705, 0.8962, 0.9874], ["Te", 0.3715, 0.8943, 0.129], ["Mo", 0.8744, 0.565, 0.0576], ["Te", 0.5356, 0.2257, 0.9883], ["Te", 0.5393, 0.2298, 0.1287], ["Mo", 0.0402, 0.8972, 0.0587], ["Te", 0.7062, 0.5619, 0.9875], ["Te", 0.7064, 0.5627, 0.1284], ["Mo", 0.0426, 0.3972, 0.0579], ["Te", 0.7041, 0.0615, 0.9873], ["Te", 0.7027, 0.058, 0.1266], ["O", 0.4732, 0.8508, 0.7393], ["Hf", 0.0717, 0.5318, 0.5121], ["Ca", 0.7119, 0.1896, 0.8482], ["O", 0.4358, 0.9646, 0.6269], ["O", 0.2507, 0.2743, 0.5778], ["Hf", 0.0481, 0.2576, 0.8203], ["Ca", 0.8539, 0.5337, 0.8516], ["Ca", 0.0148, 0.1737, 0.6978], ["Ca", 0.575, 0.1743, 0.6316], ["O", 0.8845, 0.7084, 0.7991], ["O", 0.4138, 0.0868, 0.4071], ["O", 0.4327, 0.817, 0.2635], ["Ca", 0.3857, 0.4589, 0.8307], ["O", 0.6498, 0.5323, 0.7381], ["O", 0.8432, 0.4633, 0.3632], ["O", 0.6371, 0.2999, 0.706], ["O", 0.6196, 0.5265, 0.5257], ["Ca", 0.433, 0.9934, 0.7809], ["O", 0.0599, 0.6229, 0.8586], ["O", 0.0477, 0.1193, 0.5082], ["O", 0.1388, 0.2126, 0.4062], ["O", 0.2205, 0.3527, 0.3126], ["O", 0.3304, 0.8325, 0.3764], ["O", 0.5179, 0.641, 0.7826], ["Ca", 0.2439, 0.9796, 0.6621], ["O", 0.2101, 0.7041, 0.4813], ["Ca", 0.2778, 0.4894, 0.6075], ["Hf", 0.8454, 0.3925, 0.437], ["O", 0.2977, 0.7581, 0.8168], ["O", 0.7164, 0.6793, 0.6461], ["Hf", 0.3282, 0.2838, 0.6765], ["Ca", 0.7803, 0.9441, 0.8572], ["O", 0.1708, 0.9875, 0.461], ["O", 0.0451, 0.4813, 0.4296], ["O", 0.4961, 0.1884, 0.8251], ["Ca", 0.6429, 0.5592, 0.3255], ["O", 0.1929, 0.4731, 0.5245], ["O", 0.8785, 0.4376, 0.672], ["O", 0.0711, 0.397, 0.8812], ["Hf", 0.7012, 0.6621, 0.7999], ["O", 0.4393, 0.4486, 0.6416], ["Ca", 0.9501, 0.898, 0.7485], ["Ca", 0.2264, 0.3116, 0.4878], ["Ca", 0.0984, 0.4129, 0.3515], ["O", 0.9039, 0.8382, 0.4617], ["Ca", 0.6212, 0.0124, 0.2707], ["O", 0.0566, 0.1005, 0.2642], ["O", 0.7017, 0.7331, 0.8755], ["Ca", 0.5414, 0.6219, 0.6906], ["O", 0.7686, 0.376, 0.793], ["O", 0.6939, 0.4031, 0.4638], ["Ca", 0.5449, 0.9206, 0.5513], ["O", 0.9169, 0.2846, 0.3162], ["O", 0.3885, 0.7263, 0.5836], ["Ca", 0.8672, 0.6744, 0.4113], ["Ca", 0.1123, 0.7516, 0.7854], ["O", 0.7591, 0.8466, 0.7789], ["O", 0.0612, 0.7397, 0.3825], ["Ca", 0.0325, 0.8015, 0.5116], ["O", 0.5071, 0.3957, 0.3759], ["Hf", 0.5472, 0.4499, 0.4508], ["Ca", 0.7918, 0.1067, 0.3638], ["Hf", 0.0496, 0.6168, 0.6574], ["O", 0.7925, 0.002, 0.2859], ["Hf", 0.0962, 0.1097, 0.5853], ["O", 0.65, 0.173, 0.3264], ["Hf", 0.7874, 0.0095, 0.6211], ["O", 0.9746, 0.165, 0.6072], ["O", 0.925, 0.5816, 0.4798], ["O", 0.3779, 0.6296, 0.8728], ["O", 0.3057, 0.6093, 0.3892], ["Hf", 0.3517, 0.0899, 0.4749], ["Hf", 0.4654, 0.7614, 0.8128], ["O", 0.8507, 0.0184, 0.4262], ["Ca", 0.9048, 0.3152, 0.6083], ["Ca", 0.9344, 0.1767, 0.248], ["Ca", 0.6795, 0.8169, 0.4045], ["Ca", 0.7388, 0.5078, 0.6654], ["O", 0.2963, 0.1303, 0.3167], ["O", 0.8205, 0.9017, 0.572], ["O", 0.5689, 0.824, 0.4765], ["O", 0.6112, 0.8819, 0.6483], ["O", 0.2321, 0.9624, 0.7581], ["Ca", 0.2667, 0.812, 0.5649], ["O", 0.2271, 0.7734, 0.6552], ["Ca", 0.5073, 0.9739, 0.4257], ["O", 0.7781, 0.2123, 0.4334], ["O", 0.0311, 0.1019, 0.7798], ["Ca", 0.4739, 0.352, 0.5737], ["O", 0.4038, 0.1924, 0.6373], ["Hf", 0.1971, 0.5839, 0.8553], ["O", 0.6854, 0.3784, 0.5893], ["O", 0.7307, 0.0919, 0.5676], ["Ca", 0.4945, 0.225, 0.3389], ["Ca", 0.3758, 0.6425, 0.4843], ["Ca", 0.2348, 0.137, 0.7949], ["O", 0.0868, 0.8194, 0.2744], ["O", 0.8826, 0.1566, 0.8555], ["O", 0.0846, 0.9341, 0.5865], ["O", 0.7264, 0.3526, 0.902], ["O", 0.3417, 0.6159, 0.6877], ["O", 0.5911, 0.9253, 0.8399], ["O", 0.886, 0.9493, 0.673], ["O", 0.984, 0.3147, 0.7534], ["O", 0.402, 0.2988, 0.7502], ["Hf", 0.0151, 0.0225, 0.4365], ["O", 0.6107, 0.4796, 0.8361], ["O", 0.4037, 0.4829, 0.4585], ["O", 0.802, 0.1564, 0.6761], ["Hf", 0.428, 0.7514, 0.3377], ["O", 0.0973, 0.6003, 0.7322], ["O", 0.045, 0.987, 0.3609], ["Ca", 0.8632, 0.1473, 0.4975], ["Ca", 0.9215, 0.9051, 0.2895], ["O", 0.5224, 0.6584, 0.3346], ["O", 0.208, 0.3488, 0.6974], ["O", 0.0991, 0.4718, 0.6444], ["O", 0.8476, 0.6943, 0.3214], ["O", 0.2113, 0.2729, 0.8453], ["Hf", 0.412, 0.8021, 0.6609], ["Hf", 0.1723, 0.4874, 0.7197], ["Hf", 0.8015, 0.2923, 0.7296], ["O", 0.1592, 0.1162, 0.6665], ["O", 0.9625, 0.7223, 0.67], ["O", 0.0644, 0.6314, 0.5744], ["Ca", 0.6874, 0.9699, 0.7356], ["O", 0.6691, 0.1293, 0.7654], ["O", 0.6365, 0.382, 0.2801], ["O", 0.8541, 0.6857, 0.5599], ["O", 0.8967, 0.5027, 0.2566], ["Hf", 0.9812, 0.6411, 0.307], ["O", 0.1185, 0.5985, 0.3259], ["O", 0.4147, 0.9866, 0.5089], ["O", 0.6676, 0.6268, 0.4229], ["Ca", 0.2127, 0.944, 0.3604], ["O", 0.7604, 0.2167, 0.2309], ["Hf", 0.5903, 0.3623, 0.7724], ["Hf", 0.8808, 0.8029, 0.6236], ["O", 0.415, 0.2708, 0.4902], ["O", 0.5801, 0.9061, 0.3596], ["Hf", 0.7704, 0.5044, 0.5333], ["Hf", 0.7922, 0.34, 0.2982], ["Hf", 0.1744, 0.673, 0.4007], ["O", 0.9008, 0.3702, 0.5197], ["Ca", 0.3702, 0.4687, 0.369], ["Ca", 0.7206, 0.7457, 0.5137], ["O", 0.2092, 0.478, 0.7981], ["Hf", 0.1652, 0.1718, 0.3261], ["H", 0.6471, 0.402, 0.2433], ["H", 0.1391, 0.8435, 0.2437], ["H", 0.7441, 0.2473, 0.1988], ["H", 0.37, 0.7802, 0.2365], ["H", 0.6524, 0.3594, 0.8947], ["H", 0.9968, 0.3757, 0.9014], ["H", 0.4826, 0.2103, 0.8599], ["H", 0.6579, 0.6703, 0.9021]]}, "definitions": "The barrier for holes is the channel's valence edge less the insulator's, and that for electrons is the insulator's conduction edge less the channel's. By our own rule, the glass's valence edge passes over one filled level for every 20 anions, which in oxides usually puts it 0.2 to 0.7 eV under the highest, and with nitrogen can put it further. Its conduction edge passes over up to as many empty levels that are spread over fewer than ten atoms.", "run_times": ["r²SCAN and HSE06 on the channel in our DFT code, 2 runs (3 to 12 atoms): 17 to 235 s each on 16 vCPUs (AMD EPYC, Intel Xeon).", "melt, quench and vibrations of the glass with PET-MAD, 6 runs (108 atoms): 1,564 to 2,542 s each on 4 vCPUs (AMD EPYC).", "r²SCAN relaxation of the glass in our DFT code, 6 runs (108 atoms): 190 to 633 s each on 16 vCPUs (AMD EPYC, Intel Xeon).", "levels of the glass in our DFT code, once with HSE06 and twice with dielectric-dependent PBE0, 6 runs (108 atoms): 453 to 905 s each on 16 vCPUs (AMD EPYC, Intel Xeon).", "melt and quench of the film with PET-MAD, 16 runs (156 atoms): 2,237 to 2,769 s each on 4 vCPUs (AMD EPYC).", "relaxation of the sheet on the film with PET-MAD and D3, 16 runs (192 atoms): 594 to 1,136 s each on 4 vCPUs (AMD EPYC).", "r²SCAN+rVV10 relaxation of the stack in our DFT code, 16 runs (192 atoms): 153 to 518 s each on 16 vCPUs (AMD EPYC, Intel Xeon)."]}